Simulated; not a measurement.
{"property": "XPS core-level shifts at a defect", "host": "wurtzite GaN", "formula": "GaN", "space_group": "P6_3mc", "defect": "an interstitial Ir", "symbol": "Ir_i(+1)", "charge": 1, "series": ["Core-level shifts of the host's atoms around an interstitial guest in wurtzite GaN"], "method": "Every value is calculated by DFT, and not measured, in the plane-wave PAW program VASP 6.6.1. The cell has 156 sites, on a lattice from r²SCAN in our DFT code, with one mean-value k-point, a cutoff of 410 eV, a finer grid for the density than usual and the PAW files Ga_d_GW, Ir and N. The start is the lowest state of this charge in an earlier search of many sites, shapes and spins, in r²SCAN and HSE06. Its relaxation is in the meta-GGA r²SCAN, as a closed shell. That state's bonds, charges and core levels are used to choose at most three atoms, within 5.5 Å of the defect. On that structure, r²SCAN, the screened hybrid HSE06 and the GGA PBEsol give each one's binding energy as the difference of two total energies (ΔSCF), without and with a whole core hole. Its electron leaves the cell, the valence electrons relax, and the atoms and the other core electrons are held. The hole has no spin, and there is no spin–orbit coupling. Such an energy holds a constant of the PAW file, so only its shift is given, from a reference in the same supercell. Our own code aligns each cell with the perfect one by its far atoms' core levels, and takes out the potential of a charged defect's images, as Kumagai and Oba's point charges (Phys. Rev. B 89, 195205) in the crystal's calculated static permittivity. Bader charges are from critic2, with the smooth valence density summed in the whole density's basins, so they can differ from all-electron ones. The warm-ups start from neutral atoms' density, which in a charged cell draws a harmless warning from VASP's mixer (BRMIX).", "definitions": "A positive shift is to a higher binding energy. It's that between two peaks of one sample, with one Fermi level, in the limit of few defects. A defect that moves the Fermi level also moves all the peaks together, which isn't counted. A charged defect's own potential is counted, with no screening by free carriers or by a nearby defect of the other sign. The initial-state part is from the Kohn–Sham core level in the ground state, and the screening part is the rest, which is negative where the electrons screen the hole better than at the reference. The final state is the one that an SCF with a closed shell reached, and there are no satellites, widths or intensities. Few atoms lie beside a dilute defect, so a shift doesn't show that its peak could be seen. A small v is a vacancy.", "lab_check": "This method missed its lab check, whose mark was a mean miss of 25%. On 36 shifts of a host's atom with one or two known bonds changed, r²SCAN's mean miss was 0.63 eV, or 56% of the measured shifts' mean size (59% in HSE06 and 52% in PBEsol). Of the 34 that were measured at 0.3 eV or more, it gave 33 the right sign and 1 almost no shift, but it gave the smaller shift of Si–H in silicon the wrong sign. All are lines of O, C, Si, Ge or As, so no metal's line was checked, and none was measured at a lone defect in a bulk crystal. They are of the same bond at a surface, at an interface or in a film, where its strain, screening and charge differ. Our shift was too large in 13 of the 14 where our defect was charged (mostly O–H), and too small in 15 of the 22 where it was neutral. On 6 shifts between two forms of a guest, mostly in heavily doped or implanted samples, r²SCAN's mean miss was 2.55 eV (89%), with every sign right. Most of that miss is from two shifts in SiO₂ between forms of opposite charge, which it made about 2.5 times too large.", "known_error": "In our tests in r²SCAN, a cell about twice as large moved 35 shifts at 16 charged defects by a mean 0.02 eV (1.5% of their mean size) and at most 0.08, and 12 shifts at 6 neutral ones by a mean 0.04 eV (6%) and at most 0.15, at a deep defect in silicon. A cutoff of 600 eV with harder PAW files for the light elements moved 20 shifts by a mean 0.01 eV (0.7%). Like atoms' core levels in the perfect cells differ by up to 0.04 eV, and mostly by under 0.01, so a shift of under 0.1 eV means little. Searching 47 defects again, with three times the random moves, found a state that was over 0.1 eV lower at 5 of their 154 stable charges (3%), all in oxides.", "notes": ["Ir's own line isn't given, as this defect is the reference for Ir's other forms in this crystal."], "lines": [{"line": "N 1s", "atom": "N2", "which": "the N whose bonds the defect changes most, or one of several such, which is on or near a site of its own, 1.8 Å from the nearest part of the defect", "neighbours_in_r²SCAN": "1 Ir at 1.81 Å and 2 Ga at 1.87 to 1.94 Å", "Bader_charge_in_r²SCAN_e": -1.16, "against": "the line of N in the perfect crystal", "note": "With the hole the far atoms feel only part of the charge that they do of a hole in the perfect crystal (60% in r²SCAN and 59% in PBEsol). So some charge may have fallen towards that hole, or another final state may lie close by, and this shift is less sure.", "shift_eV": {"r²SCAN": 0.44, "HSE06": 0.51, "PBEsol": 0.44}, "agreement_between_methods": "The three methods agree on the sign. They span 0.07 eV, or 15% of their mean size.", "parts_in_r²SCAN_eV": {"initial_state": 1.01, "screening": -0.57}, "alignment_and_images_included_in_r²SCAN_eV": 0.43, "reference_sites_in_r²SCAN": [{"neighbours": "4 Ga at 1.95 Å", "Bader_charge_e": -1.61}]}, {"line": "Ga 2p", "atom": "Ga5", "which": "the Ga whose bonds the defect changes most, or one of several such, which is on or near a site of its own, 2.3 Å from the nearest part of the defect", "neighbours_in_r²SCAN": "3 N at 1.88 to 2.12 Å and 1 Ir at 2.29 Å", "Bader_charge_in_r²SCAN_e": 1.43, "against": "the line of Ga in the perfect crystal", "shift_eV": {"r²SCAN": 0.62, "HSE06": 0.68, "PBEsol": 0.59}, "agreement_between_methods": "The three methods agree on the sign. They span 0.09 eV, or 14% of their mean size.", "parts_in_r²SCAN_eV": {"initial_state": 0.94, "screening": -0.32}, "alignment_and_images_included_in_r²SCAN_eV": 0.43, "reference_sites_in_r²SCAN": [{"neighbours": "4 N at 1.95 Å", "Bader_charge_e": 1.61}]}], "structure_in_r²SCAN": {"shape": "One Ir lies between the sites, with 3 N at 1.81 to 2.23 Å and 4 Ga at 2.29 to 2.66 Å. Of the host's other atoms, these have drawn apart: Ga–N from 1.95 to 2.81 Å and Ga–N from 1.95 to 2.82 Å.", "largest_force_eV_per_Å": 0.02, "triplet_above_the_closed_shell_at_this_structure_and_k_point_eV": 0.75, "nearest_and_most_shifted_atoms": {"columns": "atom, x, y and z (Å from the defect's middle), Bader charge (e), and initial-state shift (eV; Ga 2p and N 1s) from its own site in the perfect crystal, or for one of the defect's own atoms from its reference", "rows": ["Ir1 0.000 0.000 0.000 +0.00 –", "N2 -0.006 -1.791 -0.232 -1.16 +1.01", "N3 -1.582 1.564 0.128 -1.55 +0.93", "N4 1.588 1.560 0.133 -1.55 +0.93", "Ga5 2.004 -0.300 1.062 +1.43 +0.94", "Ga6 -2.006 -0.302 1.059 +1.43 +0.96", "Ga7 0.000 -1.408 -2.138 +1.62 +0.31", "Ga8 0.005 2.505 0.895 +1.61 +0.63", "Ga9 -1.573 1.449 -1.855 +1.62 +0.38", "Ga10 1.581 1.447 -1.851 +1.62 +0.37", "N11 1.629 -0.399 -2.519 -1.60 +0.28", "N12 -1.627 -0.398 -2.522 -1.59 +0.28", "N13 1.668 -0.381 2.909 -1.59 +0.53", "N14 -1.675 -0.378 2.907 -1.59 +0.53", "Ga15 -0.006 -3.333 0.823 +1.62 +0.25", "N16 0.006 2.389 -2.472 -1.61 +0.26", "N17 -3.297 -1.324 0.158 -1.59 +0.58", "N18 3.298 -1.322 0.167 -1.58 +0.57"]}, "primitive_cell_Å": ["3.1839 0.0000 0.0000", "-1.5920 2.7574 0.0000", "0.0000 0.0000 5.1846"], "supercell_matrix": [[3, -1, 1], [-2, -3, 2], [1, -2, -2]], "nearest_image_Å": 12.6}, "run_times": ["r²SCAN relaxation in VASP, with core levels and a triplet's single point (157 atoms): 2,005 s on 16 vCPUs (AMD EPYC).", "r²SCAN relaxation of the perfect cell in VASP, with core levels (156 atoms): 701 s on 16 vCPUs (AMD EPYC).", "r²SCAN single point in VASP, and its Bader charges in critic2, 2 runs (156 to 157 atoms): 396 to 605 s each on 16 vCPUs (AMD EPYC).", "r²SCAN single points without a core hole and with each, in VASP, from a semilocal warm-up, 3 runs (156 to 157 atoms): 970 to 1,309 s each on 16 vCPUs (AMD EPYC).", "HSE06 single point without a core hole, in VASP, from a semilocal warm-up, 2 runs (156 to 157 atoms): 2,948 to 3,015 s each on 16 vCPUs (AMD EPYC).", "HSE06 single point with a core hole, in VASP, from a semilocal warm-up, 4 runs (156 to 157 atoms): 1,786 to 2,807 s each on 16 vCPUs (AMD EPYC, Intel Xeon).", "PBEsol single points without a core hole and with each, in VASP, from a semilocal warm-up, 3 runs (156 to 157 atoms): 486 to 924 s each on 16 vCPUs (AMD EPYC).", "PBEsol single point without a core hole, in VASP, from a semilocal warm-up (156 atoms): 181 s on 16 vCPUs (Intel Xeon)."]}